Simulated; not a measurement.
{"formula": "YAg2Sn2", "space_group": "P4/nmm", "property": "orbital make-up of the electronic states", "method": {"name": "r²SCAN, with Löwdin's projections of the states", "program": "our DFT code", "known_error": "In our tests on 61 crystals, our DFT code and VASP agreed within 0.05 eV on a centre and 1 point on a share nine times in ten, but another choice of orbitals often changes a share by 10 to 60% of itself, and typically moves a centre by 0.1 eV, or by 0.3 for an early metal's d and 0.7 for a metal's p."}, "notes": ["Our DFT code projects the states on free atoms' orbitals, made orthogonal by Löwdin's method, and our own script averages over energy, so counts and shares are approximate.", "A shell's centre is the mean energy of the middle 80% of its filled states, over all its element's atoms, and its marks are the means around their 10% and 90% points. Its count includes its share of the bonds, so a formally empty shell has one too.", "Energies are from the Fermi level, and states are counted down to −12 eV, or −17 for Y 4d, Sn 5s and Sn 5p. A shell may have gaps between its marks, so its centre is a mean and needn't be a level. Weight in a distant band can pull a mark far out, and the centre too.", "Densities of states are of both spins, and are converged to about 5%, except beside narrow peaks and in dips. Those at the Fermi level are averaged over about 0.1 eV, so beside a steep edge they take in its tail.", "The rest of the states lies in shells that aren't named, such as most elements' outer s, or in no orbital, as between the atoms. Most metals' empty p shells aren't projected on, so their neighbours' counts and shares take in part of that weight.", "The d shell of Y is wide enough to take in part of the neighbours' states, so its weight in the filled states and at the Fermi level can be too high.", "These states are calculated without spin–orbit coupling, which would split Sn 5p.", "The remaining notes are on the crystal's structure and ground state.", "r²SCAN puts grey tin, the reference for Sn, about 0.1 eV per atom too far below white tin, the metal (against the real difference in Mehl et al., arXiv:2010.07168). So a metal's formation energy can be about 0.1 eV too high for each Sn atom, as our fit to measured intermetallics also finds, with a wide scatter. That changes its energy above the hull only where elemental Sn is a competing phase."], "values": {"filled_shells": {"Y 4d": {"electrons_per_atom": 2.0, "centre_eV": -2.1, "lower_mark_eV": -6.5, "upper_mark_eV": -0.4}, "Ag 4d": {"electrons_per_atom": 9.8, "centre_eV": -5.37, "lower_mark_eV": -6.1, "upper_mark_eV": -4.2}, "Sn 5s": {"electrons_per_atom": 1.5, "centre_eV": -7.67, "lower_mark_eV": -9.9, "upper_mark_eV": -2.6}, "Sn 5p": {"electrons_per_atom": 3.1, "centre_eV": -2.97, "lower_mark_eV": -6.5, "upper_mark_eV": -0.7}}, "states_at_the_fermi_level_per_eV_per_atom": 0.3, "mean_states_per_eV_per_atom_in_ranges_from_the_fermi_level": {"−1.5 to 0 eV": 0.45, "−0.3 to 0 eV": 0.38, "0 to 0.3 eV": 0.22, "0 to 1.5 eV": 0.42}, "shares_at_the_fermi_level_percent": {"Sn 5p": 43, "Y 4d": 33, "Sn 5s": 8, "Ag 4d": 8, "the rest": 7}, "states_at_the_fermi_level_per_eV_per_atom_of_its_element": {"Y 4d": 0.5, "Ag 4d": 0.059, "Sn 5s": 0.064, "Sn 5p": 0.33}}, "structure": {"origin_choice": 2, "cell": {"a": 4.391, "c": 12.241}, "sites": [["Y", "2c", 0.25, 0.25, 0.2222], ["Ag", "2a", 0.75, 0.25, 0], ["Ag", "2c", 0.25, 0.25, 0.646], ["Sn", "2b", 0.75, 0.25, 0.5], ["Sn", "2c", 0.25, 0.25, 0.8602]], "relaxed_in": "r²SCAN", "starting_structure": "a guess, made by putting other elements into a known structure and scaling its cell"}, "ground_state": {"method": "r²SCAN", "program": "our DFT code", "energy_above_hull_meV_per_atom": 112, "magnetic_order": "none"}, "notes_on_the_results": {"notes": ["Within 1.5 eV of the Fermi level the density of states, per eV and atom and averaged over about 0.1 eV, is highest (0.90) at +1.30 eV. Within 1.5 eV of the Fermi level it is lowest (0.19) at +0.80 eV."]}, "run_times": {"this_property": ["Our DFT code, r²SCAN single point with density of states (10 atoms, 192 k-points, 1,350-point k-mesh for the density of states): 26 s on 16 vCPUs (Intel Xeon)."]}}